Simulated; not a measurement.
{"formula": "MnPtSnO6", "space_group": "P4_2nm", "property": "magnetic ordering temperature, exchange couplings and magnons", "method": {"name": "r²SCAN+U (U = 1.7 eV on Mn) fit to collinear orders' energies, with a classical Monte Carlo", "program": "The DFT code and UppASD 6.0.2", "known_error": "On oxides and fluorides with a U it was mostly too low, and came within a quarter of the measured ordering temperature for 7 of 9 in our first test but only 1 of 11 in a second, where it gave 0.1 to 2 times the measured one, and it was far too high for a ferromagnetic iodide."}, "notes": ["These values belong to the calculated collinear order, which may well not be the real one, and another order would have others.", "The couplings are from the energies of collinear orders, with the relaxed crystal held. 12 runs were made, in cells of up to 36 atoms. The k-meshes have 50 to 100 points.", "The model leaves out anisotropy, which can hold a collinear order against a small gain.", "The Curie–Weiss temperature is much rougher than an ordering temperature, and can have the wrong sign where couplings compete.", "A coupling's neighbours are the number of such pairs that an atom of its first site has, on average.", "With the same couplings, quantum spins S would have mean-field and Curie–Weiss temperatures (S + 1)/S times as large as these classical ones.", "With a U the couplings and magnons may still be too strong. Classical spins order too low, which can hide that in the temperature.", "The values leave out spin–orbit coupling.", "The remaining notes are on the crystal's structure and ground state.", "In our tests on oxides, the gap in r²SCAN with a U missed measured ones by 0.5 eV on average, and was about as often too wide as too narrow.", "r²SCAN+U can choose the wrong magnetic order, or give one to a crystal that really has none."], "caution": "Some of these results are doubtful; see the notes after them.", "structure": {"cell": {"a": 4.567, "c": 9.283}, "sites": [["Mn", "2a", 0, 0, 0], ["Pt", "2a", 0, 0, 0.3345], ["Sn", "2a", 0, 0, 0.6676], ["O", "4c", 0.1839, 0.1839, 0.1597], ["O", "4c", 0.1915, 0.1915, 0.8413], ["O", "4c", 0.202, 0.202, 0.4993]], "relaxed_in": "r²SCAN+U (U = 1.7 eV on Mn)", "starting_structure": "a calculated one from the Alexandria database"}, "values": {"neel_temperature_K": null, "mean_field_temperature_K": null, "curie_weiss_temperature_K": -21, "model_keeps_the_order": false, "magnon_bandwidth_meV": null, "mean_spins_with_what_they_induce_μB": {"Mn": 3.0}, "chief_couplings": [{"pair": "Mn–Mn", "distance_Å": 4.57, "neighbours": 4, "spins": "half opposed", "J_meV": -0.74}, {"pair": "Mn–Mn", "distance_Å": 5.65, "neighbours": 4, "spins": "half opposed", "J_meV": 0.13}, {"pair": "Mn–Mn", "distance_Å": 5.65, "neighbours": 4, "spins": "half opposed", "J_meV": -0.02}, {"pair": "Mn–Mn", "distance_Å": 6.46, "neighbours": 2, "spins": "opposed", "J_meV": -1.42}]}, "ground_state": {"method": "r²SCAN+U", "program": "dft", "energy_above_hull_meV_per_atom": 44, "magnetic_order": "antiferromagnetic"}, "notes_on_the_results": {"notes": ["They are fitted to E = −Σ J e·e over pairs of unit vectors, so a positive J favours parallel spins. There are 4 couplings, out to 6.5 Å, which take in those of longer bonds. The fit misses the energies by 0.01 meV per spin, where those energies span 4.5 meV per spin.", "All of one atom's couplings add up to: Mn +2.83 meV. In such a sum each counts as positive where it favours this order. In the model, parallel spins lie 4.1 meV per spin above this order, with the structure held.", "Cooled in UppASD, the model ends in a spiral or canted state, 0.20 meV per spin below this order. That gain is 12.5% of the cooled state's energy. In that state the Mn–Mn pairs at 4.57 Å that are parallel in this order have a mean cosine of −0.22, and the Mn–Mn pairs at 4.57 Å that are opposed in this order have a mean cosine of −0.31.", "In a classical Monte Carlo (UppASD) the cooled state orders at 3.3 K, against 12 K in mean field. Since that state isn't the collinear order that was calculated, neither of its temperatures is given as a value. In one direction its order has next to no stiffness, since its layers or chains are hardly coupled or since couplings cancel, and a lone layer or chain of such spins never quite orders. So the Monte Carlo's figure is only an estimate: the temperature at which the order spreads across the finite sample that was simulated, or across one of its layers. Whether and where the real crystal orders would depend on its anisotropy and on quantum fluctuations, which are left out."]}, "run_times": {"this_property": ["r²SCAN+U single point, 10 runs (36 atoms, spin-polarised): from 18 s (50 k-points) to 45 s (60 k-points) on 16 vCPUs (AMD EPYC), summing to 4.8 min.", "r²SCAN+U single point, 2 runs (18 atoms, 100 k-points, spin-polarised): 42 to 52 s each on 4 vCPUs (AMD EPYC).", "UppASD, classical Heisenberg Monte Carlo temperature scan with the model's ground state (4 spins and 28 couplings per cell, supercells of some thousands of spins): 47 s on 16 vCPUs (Intel Xeon).", "Together these used 95 vCPU-minutes."]}}